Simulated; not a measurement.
{"formula": "Cs8In2O7", "space_group": "P2_1/c", "property": "effective masses", "method": {"name": "r²SCAN+rVV10 without spin–orbit coupling or phonons, as the bare bands' conductivity masses, averaged over each edge's carriers at 300 K", "program": "The DFT code and BoltzTraP2 26.3.1", "known_error": "We have no test on bands as narrow as its holes', whose masses depend strongly on the functional, and whose real carriers often hop as small polarons, while in our tests the electrons' masses of 12 semiconductors were 8% off HSE06's."}, "notes": ["A carrier's mass is the harmonic mean over directions.", "The distance to the next band is the least at one k-point, among the states within 0.1 eV of the edge.", "Coordinates of k are in the reciprocal axes of the conventional cell.", "The remaining notes are on the crystal's structure and ground state.", "The gap in r²SCAN+rVV10 is typically 20 to 30% too narrow, by our tests."], "caution": "Some of these results are doubtful; see the notes after them.", "values": {"electron_mass_mₑ": 0.39, "electron_masses_by_direction_mₑ": {"at 2° from a": 0.41, "across that direction": 0.38}, "electron_density_of_states_mass_mₑ": 0.38, "effective_density_of_conduction_states_at_300_K_per_cm3": 5.9e+18, "conduction_bottom_at": "Γ", "distance_to_the_next_conduction_band_eV": 0.4, "hole_mass_mₑ": 9.7, "hole_masses_by_direction_mₑ": {"at 2° from a": 7.4, "across that direction": 11}, "hole_density_of_states_mass_mₑ": 10, "effective_density_of_valence_states_at_300_K_per_cm3": 8.5e+20, "valence_top_at": "near k = (0.19, 0, −0.48)", "distance_to_the_next_valence_band_eV": 0.0}, "structure": {"cell": {"a": 7.427, "b": 18.673, "c": 7.204, "beta": 118.91}, "sites": [["Cs", "4e", 0.2201, 0.1932, 0.4563], ["Cs", "4e", 0.2334, 0.504, 0.9674], ["Cs", "4e", 0.2436, 0.7085, 0.9635], ["Cs", "4e", 0.36, 0.085, 0.0085], ["In", "4e", 0.1471, 0.5979, 0.5012], ["O", "2a", 0, 0, 0], ["O", "4e", 0.0406, 0.1781, 0.9856], ["O", "4e", 0.1579, 0.6077, 0.2211], ["O", "4e", 0.4325, 0.5986, 0.7678]], "relaxed_in": "r²SCAN+rVV10", "starting_structure": "a calculated one from the Materials Project"}, "ground_state": {"method": "r²SCAN+rVV10", "program": "dft", "energy_above_hull_meV_per_atom": 0, "magnetic_order": "none"}, "notes_on_the_results": {"notes": ["HSE06 puts the valence top at zone-boundary point k = (0, 0.5, 0.5), so the holes' masses may differ from these."]}, "run_times": {"this_property": ["r²SCAN+rVV10 single point with band energies, 7 runs (34 atoms, 12 k-points): from 10 s (bands at 1 k-point) to 1.7 min (bands at 320 k-points) on 16 vCPUs (AMD EPYC), summing to 6.1 min.", "BoltzTraP2, band interpolation and Boltzmann transport (34 atoms, 24 bands, 567 irreducible k-points): 18 s on 4 vCPUs (AMD EPYC).", "Together these used 99 vCPU-minutes."]}}